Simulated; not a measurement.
{"formula": "LaIBr", "space_group": "Cmcm", "property": "one free layer's structure and bands, and the energy to peel it off the crystal", "method": {"name": "r²SCAN+rVV10", "program": "dft", "known_error": "In our tests its exfoliation energies lay within the wide scatter of measurements for three crystals and 35% under the one measurement for a fourth, and of gapless layers only graphene has been compared, whose work function it put 0.3 eV too low."}, "notes": ["The layer's values leave out spin–orbit coupling.", "The shortest contact between the crystal's layers is I–I.", "The layer was relaxed with about 14 Å of vacuum between its images, keeping its symmetry, and wasn't tested for distortions or unstable vibrations. Its cell is converged to about 0.3% by its stress, with any steps made between relaxations in fixed cells.", "The space group and the ground state are the bulk crystal's, as are the sizes of the errors in the later notes, though their warnings about the method hold for the layer too."], "values": {"exfoliation_energy_meV_per_Å2": 14.6, "exfoliation_energy_meV_per_atom": 71, "layer_band_gap_eV": 0.0, "layer_states_at_fermi_level_per_eV_per_atom": 0.33, "layer_work_function_eV": 3.79, "layer_magnetic_order": "none", "layer_thickness_between_outermost_nuclei_Å": 4.05, "layer_strain_when_freed_percent": {"least": -0.4, "greatest": 0.0}, "layer_spacing_in_the_crystal_Å": 6.91, "shortest_contact_between_layers_Å": 4.01}, "structure": {"free_layer": {"layer_group_in_its_standard_setting": "p4/nmm", "cell": {"a": 5.38, "b": 5.38, "gamma": 90.0}, "columns": ["element", "x", "y", "height_Å"], "atoms": [["La", 0.0, 0.5, 0.0], ["La", 0.5, 0.0, 0.0], ["I", 0.5, 0.5, -2.025], ["I", 0.0, 0.0, 2.025], ["Br", 0.0, 0.0, -1.64], ["Br", 0.5, 0.5, 1.64]], "relaxed_in": "r²SCAN+rVV10"}, "bulk_crystal": {"cell": {"a": 5.38, "b": 13.815, "c": 5.404}, "sites": [["La", "4c", 0, 0.2498, 0.25], ["I", "4c", 0, 0.6071, 0.25], ["Br", "4c", 0, 0.8712, 0.25]], "relaxed_in": "r²SCAN+rVV10", "starting_structure": "a calculated one from the Alexandria database"}}, "ground_state": {"method": "r²SCAN+rVV10", "program": "dft", "energy_above_hull_meV_per_atom": 23, "magnetic_order": "none"}, "notes_on_the_results": {"notes": ["The remaining notes are on the crystal's structure and ground state.", "The crystal's relaxation began in space group P2_1/m with 6 atoms in the primitive cell, and ended within 0.03 Å of the higher symmetry of space group Cmcm."]}, "run_times": {"this_property": ["r²SCAN+rVV10 single point, 5 runs (6 atoms): from 15 s to 37 s (both of those: 1,210 k-points) on 16 vCPUs, summing to 2.1 min.", "r²SCAN+rVV10 single point, 2 runs (6 atoms, 121 k-points, cell with vacuum): 34 to 43 s each on 4 vCPUs (Intel Xeon).", "r²SCAN+rVV10 relaxation in a fixed cell, 3 runs (6 atoms, 121 k-points, cell with vacuum): from 9 s (4 steps) to 19 s (5 steps) on 16 vCPUs, summing to 38 s.", "r²SCAN+rVV10 single point with band energies (6 atoms, 121 k-points, bands at 66 k-points, cell with vacuum): 9 s on 16 vCPUs (AMD EPYC).", "Together these used 52 vCPU-minutes."]}}